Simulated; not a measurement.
{"formula": "Mn2Ni3Ir3", "space_group": "Pmmm", "property": "Bader charges", "method": {"name": "r²SCAN, with Bader's analysis of the density", "program": "our DFT code", "known_error": "In our tests on over 100 crystals, our DFT code's and VASP's mean charges of an element differed by 0.01 e in the median, and by about 0.3 e at most, in perchlorates, where our DFT code's match a calculation with all the electrons."}, "notes": ["Sites are numbered by element in the order of the structure's list, and are given only where an element's atoms differ by 0.05 e or more.", "A Bader charge is not an oxidation state: in a salt it's usually smaller, and in an alloy it also counts how the atoms share the space.", "Our own script averages the atoms' charges, and gives any maximum of the density on a bond between two like atoms of a non-metal or metalloid to those atoms.", "Electrons between the atoms, as in an electride, count as an atom's unless the density has a maximum there.", "The values leave out spin–orbit coupling.", "The remaining notes are on the crystal's structure and ground state.", "r²SCAN can give a metal moments that are too large, or that the real one lacks, and can choose the wrong order."], "caution": "The crystal's structure or ground state is in some doubt; see the notes after the results.", "values": {"mean_charges_e": {"Mn": 0.89, "Ni": 0.05, "Ir": -0.65}, "charges_of_unlike_sites_e": {"Ni1": -0.02, "Ni2": 0.09, "Ir1": -0.54, "Ir2": -0.85, "Ir3": -0.55}, "mean_basin_volumes_Å3": {"Mn": 9.3, "Ni": 10.7, "Ir": 16.6}}, "structure": {"cell": {"a": 3.734, "b": 3.74, "c": 7.195}, "sites": [["Mn", "2q", 0, 0, 0.2459], ["Ni", "1b", 0.5, 0, 0], ["Ni", "2t", 0.5, 0.5, 0.2455], ["Ir", "1d", 0.5, 0, 0.5], ["Ir", "1e", 0, 0.5, 0], ["Ir", "1g", 0, 0.5, 0.5]], "relaxed_in": "r²SCAN", "starting_structure": "a calculated one from the Alexandria database"}, "ground_state": {"method": "r²SCAN", "program": "our DFT code", "energy_above_hull_meV_per_atom": 65, "magnetic_order": "ferromagnetic", "kind_of_order_is_decided_in_this_method": false}, "notes_on_the_results": {"notes": ["The remaining notes are on the crystal's structure and ground state.", "The magnetic order is undecided, since the lowest states are too close to rank with confidence."]}, "run_times": {"this_property": ["Our DFT code, r²SCAN single point with Bader charges (8 atoms, 896 k-points, spin-polarised): 50 s on 16 vCPUs (AMD EPYC)."]}}